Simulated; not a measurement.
{"formula": "BaB4S7", "space_group": "Pmn2_1", "property": "spontaneous polarisation and its reversal", "method": {"name": "r²SCAN, by the Berry phase along a path from a relaxed non-polar structure, at 0 K", "program": "The DFT code, with our own scripts for that structure, the path, the branch and the barrier", "known_error": "No measurement tests this route's polarisation, but those of 22 ferroelectric phases were typically 28% from the measured ones in our tests."}, "notes": ["The polarisation by this route is the change from the reference, a non-polar structure halfway to the reversed crystal, on the one branch that the Berry phase follows over 11 points of a path from there to the crystal, which are interpolated and not relaxed. It is the charge that this route carries, and one that moves other atoms, or turns whole molecules, can give another size or the opposite sign.", "The reference was relaxed with its symmetry held, and is given with its own axes, origin and order of sites.", "The shifts of the crystal's sites run from the reference to the crystal, and are measured from the mean of the S atoms.", "The ideal field comes from the path's steepest slope of the energy against the polarisation, with the whole crystal turning over at once. Real crystals switch at far lower fields, by moving the walls between domains, if they don't break down first.", "Of six far references that were found, DFT was given only the one that a learned potential, PET-OMat, chose after relaxing each itself. No value here is the potential's.", "References were sought only in the crystal's primitive cell. An antipolar order that needs a larger cell wasn't tried, and could lie far lower, even below the crystal.", "The remaining notes are on the crystal's structure and ground state.", "The gap in r²SCAN is typically 20 to 30% too narrow, by our tests."], "caution": "Some of these results are doubtful; see the notes after them.", "values": {"spontaneous_polarisation_μC_per_cm2": null, "switching_barrier_upper_bound_meV_per_atom": 145, "polar_well_depth_upper_bound_meV_per_atom": 84.0, "ideal_switching_field_upper_bound_MV_per_cm": 56.7, "polarisation_by_this_route_μC_per_cm2": 62.6, "its_components_along_the_axes_μC_per_cm2": {"c": -62.6}, "quanta_between_branches_μC_per_cm2": {"c": 21.4}, "shifts_along_the_polarisation_Å": {"Ba": 0.19, "B1": 0.69, "B2": 0.56, "S1": 0.06, "S2": -0.1, "S3": 0.17, "S4": -0.1}, "reference_band_gap_eV": 1.81, "reference_energy_above_the_crystal_meV_per_atom": 84.0, "reference_structure": {"space_group": "Pmmn", "origin_choice": 2, "cell": {"a": 6.939, "b": 13.003, "c": 5.479}, "sites": [["Ba", "2a", 0.25, 0.25, 0.1973], ["B", "4e", 0.25, 0.5047, 0.8023], ["B", "4e", 0.25, 0.6278, 0.3139], ["S", "2b", 0.25, 0.75, 0.1453], ["S", "4e", 0.25, 0.1226, 0.6996], ["S", "4e", 0.25, 0.5083, 0.144], ["S", "4e", 0.25, 0.6297, 0.6457]]}}, "structure": {"cell": {"a": 13.388, "b": 5.581, "c": 5.38}, "sites": [["Ba", "2a", 0, 0.1987, 0], ["B", "4b", 0.1243, 0.6715, 0.4076], ["B", "4b", 0.248, 0.1761, 0.4302], ["S", "2a", 0, 0.8093, 0.5247], ["S", "4b", 0.1284, 0.7126, 0.0527], ["S", "4b", 0.1283, 0.3415, 0.5037], ["S", "4b", 0.2371, 0.8459, 0.5536]], "relaxed_in": "r²SCAN", "starting_structure": "a calculated one from the Alexandria database"}, "ground_state": {"method": "r²SCAN", "program": "dft", "energy_above_hull_meV_per_atom": 15, "magnetic_order": "none"}, "notes_on_the_results": {"notes": ["Those differ slightly, which adds to the error of any difference between the runs, and can by itself fail a check.", "The polarisation is given as this route's and not as the crystal's, since the route breaks covalent bonds of B and S, and so doesn't show that a field could reverse the crystal.", "The path has a hump, 43% of the way from the crystal to the reference. It may be far smaller or absent on a better path, and another route could be easier. Without the hump, the barrier would be the reference's own height.", "The path has a gap at every point that was calculated.", "Another reference, in space group I4/mmm, lies 511 meV per atom above the crystal. Its unrelaxed path's barrier is 511 meV per atom. It gives the same polarisation.", "The search went on to far references, which take a large shear, or a shift of over 1.2 Å for some atom or 0.56 Å as a root mean square. Their paths' values are printed only for comparison, since a real crystal may well not switch by so long a route.", "A far one, in space group P2/c, lies 477 meV per atom above the crystal. Its unrelaxed path's barrier is 605 meV per atom, and it carries 30.4 μC/cm²."]}, "run_times": {"this_property": ["r²SCAN relaxation, 8 runs (24 atoms): from 10 s (24 k-points, 5 steps) to 21 s (24 k-points, 14 steps) on 16 vCPUs (AMD EPYC), summing to 2.0 min.", "r²SCAN single point with band energies, 5 runs (24 atoms): from 8 s (24 k-points, bands at 20 k-points) to 21 s (48 k-points, bands at 93 k-points) on 16 vCPUs (AMD EPYC), summing to 71 s.", "r²SCAN single point with band energies, 2 runs (12 atoms, 32 k-points): 13 s (bands at 20 k-points) and 17 s (bands at 60 k-points) on 4 vCPUs (AMD EPYC).", "r²SCAN single point with Berry-phase polarisation, 24 runs (24 atoms): from 10 s (108 k-points) to 23 s (147 k-points) on 16 vCPUs (AMD EPYC), summing to 6.4 min.", "r²SCAN single point with Berry-phase polarisation, 13 runs (24 atoms, 50 k-points): 21 to 31 s each on 4 vCPUs (AMD EPYC), summing to 5.9 min.", "r²SCAN single point (12 atoms, 128 k-points): 12 s on 4 vCPUs (AMD EPYC).", "r²SCAN single point (24 atoms, 72 k-points): 9 s on 16 vCPUs (AMD EPYC).", "r²SCAN single point with Berry-phase polarisation (24 atoms, 50 k-points): 85 s on 4 vCPUs (AMD EPYC).", "The learned potential PET-OMat, screening of polarisation-switching paths (24 atoms, 6 paths): 79 s on 4 vCPUs (AMD EPYC).", "Together these used 3.2 vCPU-hours."]}}